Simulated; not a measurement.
{"material": "amorphous Zn₇₄Al₁₈Sn₈ oxide", "nominal_atomic_percent": {"Al": 8.29, "O": 53.92, "Sn": 3.69, "Zn": 34.1}, "how_its_cells_were_made": "The learned potential PET-MAD-S 1.6 cooled 6 melts of about 100 atoms (starting temperature 3000 to 3500 K) at 65 to 200 K/ps, with its pressure corrected to DFT's, to 45% of their starting temperature, and then to 300 K in a few ps. VASP, in r²SCAN+rVV10 without spin, then relaxed each glass's atoms and volume at 0 K. Springs kept the hot anions from pairing. So fast a quench leaves more disorder than a real glass has, and the composition may really crystallise or unmix.", "cell": "Number 1 of 6. One cell's values scatter about the glass's.", "atoms_in_the_cell": {"Al": 8, "O": 54, "Sn": 4, "Zn": 34}, "structure": {"method": "A learned potential's quench, last relaxed in r²SCAN+rVV10 by our DFT code.", "cubic_cell_side_angstrom": 10.703, "positions_angstrom": {"Al": [[10.34, 5.63, 10.22], [6.55, 6.13, 3.83], [3.49, 8.27, 6.91], [0.46, 3.41, 4.65], [3.28, 1.99, 3.61], [7.4, 5.31, 9.75], [4.32, 4.92, 3.96], [3.84, 1.73, 9.63]], "O": [[1.35, 0.65, 6.82], [4.52, 0.14, 10.14], [0.19, 5.01, 3.85], [8.04, 5.68, 3.16], [4.42, 3.29, 3.34], [0.87, 7.37, 2.39], [7.8, 3.74, 10.43], [6.61, 0.26, 1.07], [3.63, 1.34, 5.22], [6.58, 10.26, 4.53], [7.91, 7.79, 7.14], [4.79, 7.16, 7.25], [6.17, 10.4, 7.42], [3.97, 6.09, 10.6], [6.76, 6.08, 0.51], [4.21, 2.17, 7.95], [8.48, 8.28, 1.96], [3.85, 9.32, 5.53], [8.15, 5.38, 6.0], [9.18, 10.43, 6.07], [9.25, 2.72, 7.42], [2.32, 4.99, 1.73], [0.9, 6.8, 10.01], [1.99, 7.5, 6.56], [3.21, 8.45, 1.15], [5.08, 6.05, 2.83], [0.1, 4.04, 9.67], [6.33, 5.35, 8.39], [9.87, 5.44, 1.25], [0.04, 5.93, 7.29], [9.96, 1.06, 9.35], [0.03, 9.18, 8.62], [5.58, 8.88, 2.37], [6.83, 2.22, 5.71], [8.9, 0.25, 3.23], [10.61, 2.41, 1.48], [6.44, 7.49, 4.91], [4.6, 2.8, 0.11], [7.28, 2.89, 2.37], [1.13, 10.17, 3.76], [8.21, 9.35, 9.92], [9.66, 7.83, 4.56], [1.6, 2.53, 3.65], [3.25, 0.77, 2.37], [1.28, 3.61, 6.25], [3.0, 9.13, 8.37], [5.8, 4.91, 4.98], [9.55, 2.66, 4.55], [8.85, 6.34, 9.53], [2.13, 1.45, 9.58], [5.67, 8.39, 10.0], [6.84, 1.52, 9.3], [0.68, 10.34, 0.92], [2.97, 5.56, 4.76]], "Sn": [[6.53, 6.33, 6.63], [9.7, 6.78, 2.86], [7.37, 9.86, 2.6], [6.42, 10.26, 9.52]], "Zn": [[1.85, 6.1, 3.39], [10.06, 10.09, 10.35], [10.65, 4.04, 7.74], [10.16, 9.7, 4.51], [5.09, 0.23, 5.82], [6.08, 1.93, 7.53], [8.26, 1.05, 5.01], [9.51, 6.75, 6.1], [9.12, 8.14, 8.58], [2.2, 10.51, 5.28], [5.02, 7.21, 1.23], [0.54, 2.21, 10.31], [2.21, 6.74, 0.64], [8.38, 3.56, 5.93], [7.63, 7.78, 0.26], [3.66, 9.02, 10.1], [6.45, 2.29, 0.57], [4.57, 10.5, 1.49], [1.6, 9.14, 2.08], [6.26, 3.01, 4.03], [7.48, 9.42, 6.24], [1.68, 5.65, 6.19], [5.08, 8.7, 4.21], [9.08, 2.14, 2.61], [7.93, 4.62, 1.54], [1.61, 10.51, 8.59], [3.82, 4.34, 0.74], [1.09, 0.97, 2.28], [8.62, 2.43, 9.26], [0.61, 4.12, 1.92], [10.13, 0.85, 7.37], [4.93, 6.63, 9.11], [1.07, 7.55, 8.25], [2.62, 2.2, 6.83]]}}, "density": {"method": "The volume that VASP's r²SCAN+rVV10 gave after the learned potential's quench.", "known_error": "It was 4% from the measured density (root mean square) in 45 oxide glasses and dense films.", "g_per_cm3": 5.12}, "thermal_conductivity": {"method": "Calculated by the harmonic theory of Allen and Feldman, in r²SCAN+rVV10 without spin, by our plane-wave PAW DFT code. That relaxed the cell's atoms again at its volume, to 0.003 eV/Å, and found its force constants by perturbation theory, at 500 eV and Γ. They were interpolated to 4×4×4 wavevectors, with the long-ranged forces of the Born charges. A mode's diffusivity sums its couplings to the others by the heat flux, and we gave that sum's delta function a Gaussian's standard deviation of 1 meV, which is four spacings of the lower half of the modes. The modes have Bose–Einstein statistics, and the structure is frozen at every temperature. Anharmonicity, the long free paths of sound waves, any electrons' heat and a film's interfaces are left out.", "known_error": "It usually reads low, and it failed its check on films. For about 55 bulk oxide glasses at room temperature, it gave a median 0.8 of the measured value, and 0.65 to 1.1 for eight in ten. About a quarter of those were measured as diffusivities, which we multiplied by our own heat capacities. For 19 oxide and nitride films the median was 0.8 too, but that range was 0.5 to 1.6, and it predicted the changes between one laboratory's films no better than assuming none. In–Zn and In–Ga–Zn oxides read 0.45 to 0.75, and no oxide of Hf or Zr could be checked. Other temperatures are nearly unchecked, and the cold values can be much lower still, as Si₃N₄'s was at 100 K.", "at_300_k_w_per_m_k": 0.773, "along_x_y_and_z_at_300_k_w_per_m_k": [0.79, 0.745, 0.785], "by_temperature_w_per_m_k": {"100 K": 0.453, "150 K": 0.586, "200 K": 0.674, "250 K": 0.733, "300 K": 0.773, "400 K": 0.822, "500 K": 0.849, "600 K": 0.865}}, "dielectric_response": {"method": "Perturbation theory in r²SCAN+rVV10 by our DFT code, on a shifted 2×2×2 mesh, with the ions' part from the harmonic modes at Γ. One soft mode can dominate that part in a cell.", "known_error": "These weren't themselves checked against measurements. In 356 oxide cells both constants were a median 2% above those of a method in VASP, whose static constant erred by about 25% against measured oxides. That one was 1.6 to 1.8 times too high for five of nine films with much La or Zr, and only 0.4 to 0.6 of the four highest measured constants, those of Nb₂O₅, SrTa₂O₆, LaLuO₃ and a bismuth borate.", "electronic_dielectric_constant": 3.8, "static_dielectric_constant": 12.8, "mean_born_charges_e": {"Al": 2.65, "O": -1.99, "Sn": 3.86, "Zn": 2.08}}, "notes_on_the_results": {"remarks": ["2 of the 6 melts showed Bragg peaks at first, and ended amorphous only when cooled again, faster."]}, "run_times": ["r²SCAN+rVV10 relaxation, perturbation theory with a field and Allen–Feldman sums in our DFT code (100 atoms): 546 s on 16 vCPUs (AMD EPYC)."]}